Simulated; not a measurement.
{"formula": "SrMgSbF", "space_group": "P4/nmm", "property": "point defect", "of": {"defect": "Co on Mg's site"}, "method": {"name": "HSE06 supercell at one k-point, with the atoms held where r²SCAN left them after a search in PBEsol, and corrected for its size", "program": "VASP 6.6.1, with our DFT code for the band gap and the permittivities, and pydefect 0.10.1 for the correction", "known_error": "Twelve levels of V to Ni in five semiconductors, none an oxide or halide, lay 0.2 eV too near the valence band on average and up to 0.75."}, "notes": ["Charges from +3 to −3 were calculated, in a supercell of 48 atoms whose images lie 10.0 Å apart. There, at one mean-value k-point, away from Γ, VASP relaxed 35 defect structures with PBEsol, and then, with r²SCAN, the best at each charge that the defect held. A relaxation stops, often at its first step in the second functional, once it is predicted to gain under 4 meV more in the first or 8 meV in the second, and that gain is counted. One that runs out of steps may have up to 50 meV left. The size correction (after Kumagai and Oba) uses a static permittivity of 14.8 to 15.7 by axis.", "Where Co has a partly filled d or f shell, its levels are less sure, since its structures and spins come from semilocal functionals, and a hybrid too can misplace such a shell.", "Only the nearest neighbours are listed, so longer bonds may be left out.", "The remaining notes are on the crystal's structure and ground state.", "The gap in r²SCAN is typically 20 to 30% too narrow, by our tests.", "With spin–orbit coupling a gap in r²SCAN is usually too narrow, so it needn't be nearer the real one than the gap without."], "values": {"host_band_gap_eV": 1.69, "stable_charges": [0, -1], "transition_levels": [{"charges": "0/-1", "above_valence_band_eV": 0.97, "below_conduction_band_eV": 0.71}]}, "structure": {"origin_choice": 2, "cell": {"a": 4.467, "c": 9.442}, "sites": [["Sr", "2c", 0.25, 0.25, 0.3725], ["Mg", "2a", 0.75, 0.25, 0], ["Sb", "2c", 0.25, 0.25, 0.8121], ["F", "2b", 0.75, 0.25, 0.5]], "relaxed_in": "r²SCAN", "starting_structure": "a calculated one from the Alexandria database"}, "ground_state": {"method": "r²SCAN", "program": "our DFT code", "energy_above_hull_meV_per_atom": 24, "magnetic_order": "none"}, "notes_on_the_results": {"notes": ["VASP then ran HSE06 on three of the defect's structures and on the perfect cell, with the atoms held. Those are the states that were stable in r²SCAN or might become so, with any other spin that lay lowest in PBEsol but that neither of the two could hold, and the hybrid hasn't tested any other charge. The valence-band top is the perfect cell's highest level, moved by r²SCAN's step from its k-point to the true top, and the gap of 1.7 eV is HSE06's by our DFT code. These values leave out spin–orbit coupling, which narrows the ground state's gap by 0.17 eV.", "As the Fermi level rises through the gap, the defect's charge goes from 0 to −1. (0/−1) lies 0.97 eV above the valence-band top and 0.71 eV below the conduction-band bottom. No positive state was found to be stable in the gap (though the crossing (+2/0) lies only 0.29 eV inside the valence band).", "Counting from the valence-band top, the study from r²SCAN's energies, in the same gap, has (0/−1) at 0.95 eV.", "At a charge of 0, with three unpaired electrons and 94% of the atoms' spin on one Co, it has 4 Sb at 2.72 to 2.77 Å and 4 Mg at 3.09 Å, where Mg had 4 Sb at 2.85 Å and 4 Mg at 3.16 Å. At a charge of −1, with two unpaired electrons and 98% of the atoms' spin on one Co, it has 4 Sb at 2.74 to 2.90 Å and 4 Mg at 2.99 to 3.06 Å, where Mg had 4 Sb at 2.85 Å and 4 Mg at 3.16 Å."]}, "run_times": {"this_property": ["Our DFT code, HSE06 single point with band energies (8 atoms, 75 k-points, bands at 3 k-points): 37 s on 16 vCPUs (AMD EPYC).", "Our DFT code, r²SCAN single point with band energies (8 atoms, 147 k-points, bands at 4 k-points): 7 s on 4 vCPUs (AMD EPYC).", "Our DFT code, r²SCAN DFPT Γ-point phonons, permittivity and Born charges with their ground state (8 atoms, 72 k-points, 200-point k-mesh for the density and further k-points of its own for the field's response): 53 s on 16 vCPUs (AMD EPYC).", "pydefect, finite-size charge corrections, 44 runs: 2 to 3 s each on 4 vCPUs, summing to 1.7 min.", "Its runs, timed or not, include those on the perfect crystal, and the semilocal search for the defect's structures."]}}